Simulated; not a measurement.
{"formula": "CrTi2O5", "space_group": "P-1", "property": "surface energy and band edges", "of": {"face": "(1 0 0)", "terminations": ["O, with Ti2O at 1.01 Å beneath it as cut", "O, with Ti2O at 1.01 Å beneath it as cut"]}, "method": {"name": "r²SCAN+U (U = 1 eV on Cr and 1.4 eV on Ti) on a slab", "program": "dft"}, "notes": ["The cut isn't flat, but goes round some atoms.", "The cut breaks 21.1 Ti–O (1.90 to 2.31 Å) and 5.3 Cr–O (1.99 Å) bonds per nm², for the two new faces together.", "The slab's two sides end in the same planes, but their atoms may lie differently, so its energy and stress are their means, and any pair of numbers has one for each.", "In the slab, the orbitals that have a U started from the crystal's own filling. The free atoms were slightly shaken. The outer ions' other fillings weren't searched, and one may lie lower.", "The slab is bare and stoichiometric. A learned potential (PET-OMat) chose its cut and starting positions, from which r²SCAN+U relaxed it.", "The remaining notes are on the crystal's structure and ground state.", "In our tests on oxides, the gap in r²SCAN with a U missed measured ones by 0.5 eV on average, and was about as often too wide as too narrow.", "r²SCAN+U can choose the wrong magnetic order, or give one to a crystal that really has none.", "With a U, an order of the d orbitals can distort a crystal far more than it really does."], "caution": "Some of these results are doubtful; see the notes after them.", "values": {"mean_surface_energy_J_per_m2": null, "ionisation_energy_eV": null, "electron_affinity_eV": null}, "structure": {"cell": {"a": 5.026, "b": 5.705, "c": 7.045, "alpha": 70.32, "beta": 89.63, "gamma": 64.13}, "sites": [["Cr", "1a", 0, 0, 0], ["Cr", "1b", 0, 0, 0.5], ["Ti", "2i", 0.3601, 0.2705, 0.2731], ["Ti", "2i", 0.3756, 0.2655, 0.7733], ["O", "2i", 0.0485, 0.6177, 0.1535], ["O", "2i", 0.1922, 0.0079, 0.2482], ["O", "2i", 0.2549, 0.1689, 0.5428], ["O", "2i", 0.3468, 0.6325, 0.656], ["O", "2i", 0.4128, 0.8531, 0.9346]], "relaxed_in": "r²SCAN+U (U = 1 eV on Cr and 1.4 eV on Ti)", "starting_structure": "a calculated one from the Materials Project", "slab": {"atoms": 96, "thickness_A": 13.4, "surface_cell": {"a": 5.71, "b": 13.3, "gamma": 85.9}}}, "ground_state": {"method": "r²SCAN+U", "program": "dft", "energy_above_hull_meV_per_atom": 0, "magnetic_order": "antiferromagnetic", "kind_of_order_is_decided_in_this_method": false}, "notes_on_the_results": {"notes": ["The slab, or the cell that it's set against, may not have kept the crystal's state of spins and orbitals. So its figures are unreliable, and none is given as a value.", "The remaining notes are on the crystal's structure and ground state.", "The crystal's relaxation began in space group C2/c with 16 atoms in the primitive cell, and didn't keep that symmetry.", "Against the structure on which the magnetic orders were first compared, the lowest one's relaxation strains the crystal by up to 1.0% and shifts atoms by up to 0.09 Å."], "on_the_method": {"known_error": "None applies, since it gives no value."}}, "run_times": {"this_property": ["The learned potential PET-OMat, first guess at the structure, which DFT may not use (32 atoms): 18 s on 4 vCPUs (AMD EPYC).", "The learned potential PET-OMat, screening and relaxations of candidate slabs, 4 runs: from 2.0 min (at most 96 atoms, 1 face) to 8.3 min (at most 200 atoms, 8 faces) on 16 vCPUs, summing to 18 min.", "r²SCAN+U single point, 11 runs (spin-polarised): from 48 s (96 atoms, 4 k-points, cell with vacuum) to 48 min (160 atoms, 16 k-points, cell with vacuum) on 16 vCPUs (AMD EPYC), summing to 2.3 h.", "r²SCAN+U single point, 3 runs (32 atoms, spin-polarised): from 39 s (120 k-points) to 59 s (128 k-points) on 16 vCPUs (AMD EPYC), summing to 2.5 min.", "r²SCAN+U relaxation in a fixed cell, 9 runs (spin-polarised): from 3.5 min (32 atoms, 128 k-points, 8 steps) to 42 min (96 atoms, 28 k-points, cell with vacuum, 17 steps) on 16 vCPUs (AMD EPYC), summing to 2.0 h.", "r²SCAN+U single point with band energies (160 atoms, 16 k-points, bands at 20 k-points, spin-polarised, cell with vacuum): 16 min on 16 vCPUs (AMD EPYC).", "HSE06 single point with band energies (32 atoms, 24 k-points, bands at 5 k-points, spin-polarised): 2.8 min on 16 vCPUs (AMD EPYC).", "r²SCAN+U single point with band energies, 2 runs (32 atoms, bands at 1 k-point, spin-polarised): 16 s (24 k-points) and 20 s (60 k-points) on 16 vCPUs (AMD EPYC).", "HSE06 single point (96 atoms, 4 k-points, spin-polarised, cell with vacuum): 2.1 h on 32 vCPUs (AMD EPYC).", "HSE06 single point, unfinished (64 atoms, 12 k-points, spin-polarised, cell with vacuum): 20 h on 16 vCPUs (AMD EPYC).", "r²SCAN+U relaxation in a fixed cell (32 atoms, 120 k-points, spin-polarised, 7 steps): 3.2 min on 16 vCPUs (AMD EPYC).", "Together these used 467 vCPU-hours.", "These runs were for 3 cuts of its faces together."]}}